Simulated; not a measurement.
{"material": "amorphous SiO₂/largely crystalline HfO₂ with an oxide layer of 50% C and 50% Ta", "family": "dipole layers between amorphous silica and largely crystalline hafnia", "design": {"dopant": "Ta", "codopant": "C", "share": 50}, "added_cations_1e14_per_cm2": {"C": 3.63, "Ta": 3.63}, "method": "Learned potentials made this structure. NEP89 quenched the two films, and PET-MAD relaxed them, and then, with every mass set to 25 u, melted the middle of the stack at 5000 K, held it at 3200 K for 4.5 ps, cooled it to 1400 K in 9 ps and then to 100 K, and relaxed it. r²SCAN at 500 eV (PAW, Γ point, dipole correction) then relaxed it for up to 12 steps, towards 0.12 eV/Å. Atoms tagged 0 stayed where the potentials put them, and those tagged 2 moved as one body. The undoped stacks' and crystalline oxides' values were calculated beforehand in the DFT code, with the same PAW files. A threshold shift is the vacuum step of a blank, which is the same stack with a layer of HfO₂, less this stack's. In trials with C alone, no chain of bonds joined the silica to the hafnia in 12 of 16 cells. The shift of such a cell is that of two separate faces with the oxide between them, and not of a bonded gate stack. About half of the carbon was free CO₂.", "check_against_measurements": "This method missed its check: for six elements, differences between mean shifts were 0.32 V off, where 0.25 was allowed and predicting no change gives 0.44. That supports a large change's direction, and not its size. The other quantities are unchecked.", "limits": "There is no silicon channel, gate metal or fixed charge, and the layer was put at the interface by hand. The potentials have no explicit long-range electrostatics. PET-MAD's energies favour large dipoles more than r²SCAN's do, so it probably exaggerates differences between layers. The slab's free faces can set its gap. The melt's height is fixed by an assumed volume for each oxide, which the added thickness mostly repeats.", "note": "This is one small glass. Its step scatters from glass to glass by 0.6 to 1.2 V, depending on the layer, so only the mean of many is a prediction. A state's shares are as the DFT code divides it among the atoms, and another division would give other shares.", "zero_of_the_shifts": "The blank only adds HfO₂ to HfO₂, which should shift nothing, yet its vacuum step lies 0.26 ± 0.05 V from that of the stack with no layer, for an unknown cause. So the zero of these shifts is unsure by about that much, and those from the blank were mostly more negative than the measured ones.", "threshold_shift_of_all_cells_V": {"mean": -0.28, "standard_error": 0.088, "cells": 122, "mean_from_the_stack_with_no_layer": -0.017}, "r2SCAN": {"vacuum_step_hafnia_less_silica_eV": -1.814, "slab_gap_eV": 3.634, "highest_filled_state_shares": {"O": 0.96, "Si": 0.0, "Hf": 0.04, "Ta": 0.01, "C": 0.0}, "lowest_empty_state_shares": {"O": 0.34, "Si": 0.01, "Hf": 0.16, "Ta": 0.48, "C": 0.02}, "threshold_shift_V": -0.047, "largest_force_left_eV_per_angstrom": 1.762, "dopants": {"C": {"effective_coordination_number": 2.48, "oxygen_bond_angstrom": 1.225, "share_of_its_oxygens_on_Si": 0.1, "share_of_its_oxygens_on_Hf": 0.4}, "Ta": {"effective_coordination_number": 4.77, "oxygen_bond_angstrom": 1.929, "share_of_its_oxygens_on_Si": 0.2, "share_of_its_oxygens_on_Hf": 0.75}}, "Si_O_Si_bridges": 45, "oxygens_on_one_Si": 6, "O_O_bonds": 0}, "structure_from_the_learned_potentials": {"cell_angstrom": [10.5, 10.5, 30.0], "elements": "O O O O Si O Si O O O O O Si O O Si Si Si O Si Si O O O Si O Si O O Si O O O Si O O O O O Si Si O O Si O O O O O Si Si O O O O O O Si Si O Si O O O Si Si O O Si O O Si O Hf Hf O O O O O O O O O O O O Hf O O Hf Hf O O O Hf Hf O O Hf O Hf Hf O Hf Hf Hf Hf O O Hf O Hf O O O O O O O O O O Hf O O O O Hf Hf Hf Hf O O O O Hf O Hf O O Hf O O O Ta Ta O C O O O O O C O Ta C O O C Ta O O O O O O O O", "tags": "01001111001000010100011011110001001000001110110010001011111100011010110121211222221112211222122211121112112111222212111121112122211212222221211111111111111111111111111111", "positions_angstrom": [[7.958, 3.794, 7.656], [6.205, 8.694, 10.082], [5.118, 6.359, 5.355], [9.864, 5.05, 6.105], [2.871, 9.756, 9.558], [0.738, 2.833, 9.753], [3.241, 4.773, 10.967], [6.651, 10.472, 12.123], [9.252, 0.925, 7.807], [0.346, 1.408, 5.674], [4.736, 4.396, 11.489], [6.62, 9.999, 7.669], [1.799, 3.466, 8.618], [5.679, 4.941, 7.444], [5.818, 0.955, 5.496], [2.134, 5.808, 13.513], [1.825, 1.175, 6.351], [6.334, 8.964, 11.672], [1.164, 7.209, 6.562], [4.845, 2.131, 6.047], [5.746, 4.946, 5.812], [6.462, 3.754, 9.696], [6.889, 2.621, 11.927], [1.703, 10.051, 6.357], [0.915, 1.394, 10.501], [4.809, 1.673, 15.916], [8.068, 6.534, 11.772], [7.11, 5.242, 11.858], [5.318, 7.782, 7.685], [0.31, 5.913, 7.136], [3.46, 8.271, 6.01], [2.363, 4.632, 12.354], [8.858, 8.914, 8.836], [5.643, 9.071, 8.618], [2.709, 8.838, 10.873], [2.117, 8.838, 8.436], [7.311, 4.863, 5.347], [4.976, 3.59, 5.295], [1.847, 2.175, 7.639], [2.095, 8.552, 6.837], [9.574, 7.531, 9.417], [0.438, 7.616, 10.309], [7.931, 0.82, 10.105], [9.296, 1.217, 6.177], [9.392, 6.256, 12.662], [3.035, 3.857, 9.609], [4.357, 10.012, 8.936], [9.771, 6.56, 8.162], [8.462, 6.719, 10.238], [6.4, 3.652, 8.128], [5.002, 7.804, 6.085], [8.697, 2.614, 5.601], [0.828, 5.439, 14.442], [8.28, 0.032, 5.628], [10.367, 0.234, 10.064], [8.89, 1.069, 12.694], [2.858, 6.273, 10.438], [9.039, 0.056, 9.157], [7.623, 1.18, 11.68], [1.737, 7.135, 12.631], [6.719, 10.214, 6.032], [3.318, 1.574, 5.774], [5.481, 2.404, 7.557], [0.83, 1.641, 12.122], [10.148, 1.967, 13.208], [8.514, 4.124, 6.159], [2.31, 0.712, 9.998], [6.064, 8.851, 5.407], [6.291, 3.993, 11.262], [7.429, 7.939, 12.231], [1.253, 4.799, 7.869], [1.894, 7.453, 11.055], [6.235, 2.426, 22.881], [0.442, 7.811, 19.054], [7.7, 2.424, 24.274], [4.344, 7.663, 20.686], [9.81, 2.778, 18.63], [0.982, 5.927, 22.884], [0.982, 9.431, 22.881], [0.985, 2.43, 22.891], [8.958, 9.44, 22.683], [3.746, 7.68, 24.64], [3.65, 7.53, 17.526], [1.346, 3.636, 17.326], [1.741, 8.777, 20.051], [6.552, 4.172, 24.703], [3.709, 9.441, 22.685], [3.681, 2.379, 20.632], [6.95, 6.163, 19.097], [3.744, 4.178, 24.651], [5.122, 7.675, 23.174], [7.705, 5.923, 24.273], [3.34, 6.034, 14.529], [1.307, 7.679, 24.693], [8.96, 2.427, 22.692], [5.116, 0.677, 23.173], [7.66, 5.502, 16.707], [7.09, 3.814, 17.823], [9.275, 9.068, 18.927], [10.366, 0.68, 23.176], [0.504, 0.728, 17.212], [8.489, 6.112, 20.611], [3.317, 9.713, 20.581], [6.558, 7.674, 24.699], [3.406, 5.767, 20.547], [8.41, 9.392, 20.676], [7.705, 9.428, 24.27], [9.011, 2.322, 20.531], [6.924, 0.553, 17.508], [6.018, 8.394, 16.949], [2.454, 5.927, 24.27], [6.232, 9.426, 22.884], [2.453, 2.428, 24.278], [8.992, 4.178, 24.647], [4.583, 5.534, 18.981], [1.301, 0.677, 24.702], [4.93, 0.673, 21.085], [1.764, 6.182, 19.424], [2.377, 3.906, 20.289], [9.791, 5.903, 18.995], [8.992, 0.676, 24.648], [4.449, 9.856, 18.888], [4.863, 4.215, 21.083], [0.692, 4.416, 19.225], [6.549, 0.677, 24.699], [5.158, 2.432, 19.139], [3.743, 0.68, 24.647], [1.304, 4.181, 24.705], [10.37, 7.68, 23.171], [7.853, 9.063, 17.365], [5.229, 7.671, 18.676], [10.368, 4.176, 23.179], [10.192, 4.06, 20.994], [8.959, 5.929, 22.687], [8.997, 7.681, 24.64], [3.712, 5.924, 22.687], [2.454, 9.431, 24.268], [3.71, 2.432, 22.692], [5.117, 4.173, 23.178], [3.871, 8.844, 14.432], [6.233, 5.922, 22.888], [4.475, 7.131, 15.779], [7.486, 7.687, 21.196], [7.504, 0.931, 20.251], [8.506, 7.253, 16.951], [10.481, 2.612, 16.706], [5.982, 0.572, 19.048], [9.38, 4.04, 16.061], [4.292, 1.556, 11.834], [10.01, 7.653, 20.972], [6.791, 9.182, 19.293], [4.871, 8.775, 12.418], [9.925, 0.658, 21.072], [2.397, 0.965, 20.403], [0.078, 10.032, 16.93], [5.761, 5.819, 16.468], [9.53, 5.002, 14.071], [3.72, 1.374, 15.654], [0.037, 1.956, 14.796], [5.764, 7.774, 14.205], [4.839, 8.494, 13.716], [6.14, 4.33, 19.291], [0.753, 9.016, 17.288], [2.624, 1.086, 15.416], [9.444, 9.952, 16.327], [9.574, 3.492, 12.996], [4.714, 1.53, 10.755], [3.873, 1.596, 12.909], [7.577, 4.086, 20.559], [7.887, 5.536, 14.727]]}, "structure_after_r2SCAN": {"cell_angstrom": [10.5, 10.5, 30.0], "elements": "O O O O Si O Si O O O O O Si O O Si Si Si O Si Si O O O Si O Si O O Si O O O Si O O O O O Si Si O O Si O O O O O Si Si O O O O O O Si Si O Si O O O Si Si O O Si O O Si O Hf Hf O O O O O O O O O O O O Hf O O Hf Hf O O O Hf Hf O O Hf O Hf Hf O Hf Hf Hf Hf O O Hf O Hf O O O O O O O O O O Hf O O O O Hf Hf Hf Hf O O O O Hf O Hf O O Hf O O O Ta Ta O C O O O O O C O Ta C O O C Ta O O O O O O O O", "tags": "01001111001000010100011011110001001000001110110010001011111100011010110121211222221112211222122211121112112111222212111121112122211212222221211111111111111111111111111111", "positions_angstrom": [[7.958, 3.794, 7.656], [6.186, 8.608, 10.061], [5.118, 6.359, 5.355], [9.864, 5.05, 6.105], [2.875, 9.73, 9.561], [0.76, 2.831, 9.763], [3.2, 4.724, 10.898], [6.485, 10.408, 12.048], [9.252, 0.925, 7.807], [0.346, 1.408, 5.674], [4.668, 4.382, 11.505], [6.62, 9.999, 7.669], [1.799, 3.466, 8.618], [5.679, 4.941, 7.444], [5.818, 0.955, 5.496], [1.964, 5.566, 13.388], [1.825, 1.175, 6.351], [6.281, 8.867, 11.654], [1.164, 7.209, 6.562], [4.845, 2.131, 6.047], [5.746, 4.946, 5.812], [6.386, 3.696, 9.691], [6.757, 2.524, 11.879], [1.703, 10.051, 6.357], [0.922, 1.348, 10.424], [4.664, 1.079, 16.207], [8.012, 6.477, 11.75], [7.075, 5.171, 11.79], [5.318, 7.782, 7.685], [0.31, 5.913, 7.136], [3.46, 8.271, 6.01], [2.172, 4.47, 12.153], [8.858, 8.914, 8.836], [5.643, 9.071, 8.618], [2.693, 8.814, 10.885], [2.117, 8.838, 8.436], [7.311, 4.863, 5.347], [4.976, 3.59, 5.295], [1.847, 2.175, 7.639], [2.095, 8.552, 6.837], [9.561, 7.528, 9.416], [0.427, 7.604, 10.308], [7.823, 0.764, 10.031], [9.296, 1.217, 6.177], [9.296, 6.121, 12.674], [3.086, 3.838, 9.525], [4.357, 10.012, 8.936], [9.771, 6.56, 8.162], [8.458, 6.708, 10.237], [6.4, 3.652, 8.128], [5.002, 7.804, 6.085], [8.697, 2.614, 5.601], [0.692, 5.225, 14.368], [8.28, 0.032, 5.628], [10.315, 0.244, 10.031], [8.797, 0.898, 12.543], [2.854, 6.25, 10.404], [8.994, 0.046, 9.134], [7.485, 1.089, 11.602], [1.689, 6.987, 12.603], [6.719, 10.214, 6.032], [3.318, 1.574, 5.774], [5.481, 2.404, 7.557], [0.854, 1.45, 12.052], [10.109, 1.699, 13.063], [8.514, 4.124, 6.159], [2.288, 0.686, 9.874], [6.064, 8.851, 5.407], [6.207, 3.934, 11.253], [7.441, 7.913, 12.235], [1.253, 4.799, 7.869], [1.88, 7.414, 11.045], [6.07, 1.706, 22.624], [0.332, 7.112, 18.764], [7.534, 1.703, 24.016], [4.258, 6.948, 20.458], [9.664, 2.114, 18.426], [0.816, 5.206, 22.627], [0.817, 8.71, 22.624], [0.819, 1.709, 22.634], [8.792, 8.719, 22.426], [3.581, 6.96, 24.383], [3.614, 6.8, 17.343], [1.25, 2.947, 17.148], [1.636, 8.037, 19.791], [6.387, 3.452, 24.446], [3.544, 8.72, 22.427], [3.551, 1.653, 20.382], [6.893, 5.41, 18.799], [3.579, 3.458, 24.393], [4.957, 6.954, 22.917], [7.539, 5.203, 24.015], [3.205, 5.543, 14.368], [1.142, 6.959, 24.436], [8.795, 1.707, 22.434], [4.951, -0.044, 22.916], [7.587, 4.784, 16.603], [7.035, 3.029, 17.639], [9.183, 8.393, 18.662], [10.201, -0.041, 22.918], [0.172, 0.082, 16.996], [8.381, 5.389, 20.354], [3.215, 8.986, 20.296], [6.392, 6.954, 24.442], [3.289, 5.059, 20.294], [8.295, 8.671, 20.41], [7.539, 8.708, 24.013], [8.878, 1.609, 20.289], [6.853, -0.186, 17.24], [5.995, 7.609, 16.682], [2.289, 5.206, 24.013], [6.066, 8.705, 22.627], [2.288, 1.707, 24.021], [8.827, 3.458, 24.39], [4.512, 4.823, 18.781], [1.135, -0.044, 24.445], [4.805, -0.05, 20.827], [1.648, 5.475, 19.186], [2.26, 3.196, 20.051], [9.68, 5.19, 18.746], [8.826, -0.044, 24.391], [4.372, 9.135, 18.616], [4.727, 3.49, 20.839], [0.585, 3.72, 19.01], [6.384, -0.044, 24.442], [5.064, 1.713, 18.93], [3.577, -0.041, 24.389], [1.138, 3.46, 24.448], [10.204, 6.959, 22.914], [7.802, 8.336, 17.083], [5.188, 6.938, 18.47], [10.203, 3.456, 22.922], [10.048, 3.362, 20.76], [8.794, 5.209, 22.43], [8.831, 6.96, 24.383], [3.546, 5.204, 22.43], [2.288, 8.711, 24.011], [3.544, 1.711, 22.435], [4.951, 3.452, 22.921], [4.078, 8.324, 14.497], [6.068, 5.202, 22.631], [4.472, 6.409, 15.602], [7.359, 6.96, 20.903], [7.389, 0.217, 19.992], [8.513, 6.533, 16.736], [10.32, 2.017, 16.513], [5.894, -0.152, 18.771], [9.31, 3.528, 15.936], [3.691, 1.732, 12.843], [9.877, 6.957, 20.694], [6.7, 8.469, 19.028], [4.879, 8.517, 12.424], [9.793, -0.048, 20.818], [2.296, 0.235, 20.087], [-0.084, 9.359, 16.649], [5.658, 5.029, 16.323], [9.412, 4.737, 13.942], [3.652, 0.52, 16.105], [0.014, 1.485, 14.622], [5.587, 6.89, 13.784], [4.859, 7.905, 13.603], [6.025, 3.572, 19.061], [0.654, 8.398, 17.041], [2.64, -0.035, 16.031], [9.343, 9.167, 15.956], [9.613, 3.25, 12.874], [4.028, 1.475, 11.746], [3.354, 2.02, 13.933], [7.431, 3.374, 20.352], [7.715, 4.937, 14.597]]}, "run_times": ["melt and quench of 2 cells with the learned potential PET-MAD, 64 runs (170 atoms): 2,721 to 7,234 s each on 4 vCPUs (AMD EPYC, Intel Xeon).", "r²SCAN relaxation, 125 runs (170 atoms): 143 to 1,451 s each on 16 vCPUs (AMD EPYC, Intel Xeon).", "HSE06 single point, 4 runs (170 atoms): 526 to 774 s each on 16 vCPUs (AMD EPYC, Intel Xeon)."]}